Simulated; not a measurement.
{"formula": "Cs2LiNiF6", "space_group": "C2/m", "property": "Bader charges", "method": {"name": "r²SCAN+U (U = 2.4 eV on Ni), with Bader's analysis of the density", "program": "our DFT code", "known_error": "In our tests on over 100 crystals, our DFT code's and VASP's mean charges of an element differed by 0.01 e in the median, and by about 0.3 e at most, in perchlorates, where our DFT code's match a calculation with all the electrons."}, "notes": ["Sites are numbered by element in the order of the structure's list, and are given only where an element's atoms differ by 0.05 e or more.", "A Bader charge is not an oxidation state: in a salt it's usually smaller, and in an alloy it also counts how the atoms share the space.", "Our own script averages the atoms' charges, and gives any maximum of the density on a bond between two like atoms of a non-metal or metalloid to those atoms.", "The remaining notes are on the crystal's structure and ground state.", "In our tests on five chlorides and bromides, the gap in r²SCAN with a U was up to 1.5 eV too narrow. We have tested no fluoride, whose gap may be several eV too narrow.", "r²SCAN+U can choose the wrong magnetic order, or give one to a crystal that really has none.", "With a U, an order of the d orbitals can distort a crystal far more than it really does."], "caution": "The crystal's structure or ground state is in some doubt; see the notes after the results.", "values": {"mean_charges_e": {"Cs": 0.93, "Li": 0.91, "Ni": 1.7, "F": -0.75}, "charges_of_unlike_sites_e": {"F1": -0.69, "F2": -0.77}, "mean_basin_volumes_Å3": {"Cs": 33.8, "Li": 2.8, "Ni": 7.0, "F": 14.8}}, "structure": {"cell": {"a": 10.623, "b": 6.264, "c": 4.993, "beta": 90.73}, "sites": [["Cs", "4i", 0.3369, 0, 0.2357], ["Li", "2a", 0, 0, 0], ["Ni", "2c", 0, 0, 0.5], ["F", "4i", 0.1359, 0, 0.7155], ["F", "8j", 0.0711, 0.2081, 0.263]], "relaxed_in": "r²SCAN+U (U = 2.4 eV on Ni)", "starting_structure": "a calculated one, made by putting other elements into a structure from the Materials Project or the Crystallography Open Database and relaxing it with the learned potential PET-OMat"}, "ground_state": {"method": "r²SCAN+U", "program": "our DFT code", "energy_above_hull_meV_per_atom": 12, "magnetic_order": "ferromagnetic", "kind_of_order_is_decided_in_this_method": false}, "notes_on_the_results": {"notes": ["The remaining notes are on the crystal's structure and ground state.", "The crystal's relaxation began in space group P-3m1 with 10 atoms in the primitive cell, and didn't keep that symmetry.", "The magnetic order is undecided, since the lowest states are too close to rank with confidence."]}, "run_times": {"this_property": ["Our DFT code, r²SCAN+U single point with Bader charges (10 atoms, 240 k-points, spin-polarised): 33 s on 16 vCPUs (Intel Xeon)."]}}